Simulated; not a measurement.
{"material": "I4/mcm Ni₂B(101) on Fm-3m CoSi₂(111)", "family": "joints between two conductors", "design": {"substrate": "CoSi2", "film": "Ni2B", "fit": 1}, "method": "One abrupt interface between two stoichiometric slabs in vacuum, at 0 K, with the film strained to the substrate. Indices are on the axes of each space group's standard setting. Each crystal was relaxed beforehand in r²SCAN+rVV10 in VASP. The learned potential PET-MAD ranked its faces and endings, and with D3 chose the arrangement, and but for magnetic metals and some other magnets set the film's thinning and inner displacements and each slab's far face, which DFT holds as they are. r²SCAN+rVV10 in our DFT code (PAW, 480 eV, dipole correction) relaxed up to 6 Å on each side of the interface, and the same atoms of each slab alone, for up to three pairs of endings. The values are those of the pair with the highest work of separation less the cost of its two cuts, which is the potential's less what the bare slabs gain in DFT.", "check_against_measurements": {"summary": "The works were compared with published values for 30 pairs. The 6 pairs of solid elements, whose values rest on estimated surface energies, were 0.27 J/m² off (root mean square), but the 24 of a metal on a carbide, nitride or boride, mostly measured as liquid drops and then raised by 28% (the median by which the solid metals' calculated surface energies exceed their liquids' measured surface tensions), were 1.3 J/m² too high on average, and their differences hardly beat predicting none (1.15 against 1.26 J/m²). The work functions of 41 faces, nearly all of elements, were 0.31 eV off, and 0.11 eV too low on average. Works between other compounds, and the distance, are unchecked. About a fifth of the library was added after this comparison: most of its magnets, ordered alloys and semimetals, every crystal of over 24 atoms, and those with Pr, Nd or a noble gas.", "properties": {"work of separation": {"bar": "missed, with an error in a change of 1.18 J/m², against a bar of 0.45 and 1.44 for predicting no change", "least_change_taken_as_resolved": "1.45 J/m²"}, "contact potential": {"bar": "missed, with an error in a change of 0.41 eV, against a bar of 0.30 and 0.82 for predicting no change", "least_change_taken_as_resolved": "0.45 eV"}}}, "warnings": ["Nothing tests how far the two crystals would react in time, or whether this interface could be grown. Other faces, endings or oxygen contents can give very different values."], "substrate": {"formula": "CoSi2", "space_group": "Fm-3m", "lattice_lengths_A": [5.308, 5.308, 5.308], "face": "(111)", "cells_in_the_ending": 1, "outer_planes_before_relaxing": "Si, Co at 0.8 Å, Si at 1.5 Å", "on_the_relaxed_bare_face": "each element's outermost atom lies at a depth of 0.0 Å for Si and 0.7 Å for Co", "bare_work_function_eV": 5.23}, "film": {"formula": "Ni2B", "space_group": "I4/mcm", "lattice_lengths_A": [4.922, 4.922, 4.195], "face": "(101)", "cells_in_the_ending": 1, "outer_planes_before_relaxing": "NiB, Ni at 0.5 Å, NiB at 1.7 Å, Ni at 2.1 Å", "on_the_relaxed_bare_face": "each element's outermost atom lies at a depth of 0.0 Å for Ni and 0.3 Å for B", "note": "The lattice lengths are the unstrained crystal's, and the bare levels the strained film's.", "bare_work_function_eV": 4.96}, "fit": "6 cells of Ni₂B(101) on 8 of CoSi₂(111), with [10-1] along [1-21], in 97.6 Å² and 222 atoms; the film is strained by +1.7% and +0.5% in the plane and −0.9% along its normal", "values": {"work_of_separation_J_per_m2": 3.94, "shortest_distance_across_A": 2.02, "contact_potential_eV": -0.27}, "standard_errors": {}, "definitions": {"work_of_separation_J_per_m2": "The energy to part the interface into two relaxed slabs, with the film still strained.", "shortest_distance_across_A": "The shortest distance between an atom of the substrate and one of the film.", "contact_potential_eV": "The film's work function less the substrate's, on the bare faces that join."}, "search": ["the learned potential PET-MAD, with D3's dispersion, relaxed 32 placings, and has a work of separation of 4.05 J/m² for this one", "CoSi₂ ends, before relaxing and in one cell of its face, in Si, Co at 0.8 Å, Si at 1.5 Å", "Ni₂B ends, before relaxing and in one cell of its face, in NiB, Ni at 0.5 Å, NiB at 1.7 Å, Ni at 2.1 Å"], "other_endings": [], "bonding": "shortest distance across 2.02 Å (B–Si, the film's atom first); contacts within 1.17 times their covalent radii and 0.7 Å of both atoms' shortest: B–Si 6.1 per nm² at 2.02–2.23 Å, Ni–Si 27.7 per nm² at 2.19–2.71 Å, B–Co 1.0 per nm² at 2.29 Å, Ni–Co 15.4 per nm² at 2.38–2.80 Å", "structure": {"cell_A": [[0.0, 6.501, 0.0], [-15.013, 0.0, 0.0], [0.0, 0.0, 35.84]], "symbols": "Si Co Si Si Co Si Si Co Si Si Co Si Si Co Si Si Co Si Si Co Si Si Co Si Si Co Si Si Co Si Si Co Si Si Co Si Si Co Si Si Co Si Si Co Si Si Co Si Si Co Si Si Co Si Si Co Si Si Co Si Si Co Si Si Co Si Si Co Si Si Co Si Si Co Si Si Co Si Si Co Si Si Co Si Si Co Si Si Co Si Si Co Si Si Co Si Ni B Ni Ni B Ni Ni B Ni Ni B Ni Ni B Ni Ni B Ni Ni B Ni Ni B Ni Ni B Ni Ni B Ni Ni B Ni Ni B Ni Ni B Ni Ni B Ni Ni B Ni Ni B Ni Ni B Ni Ni B Ni Ni B Ni Ni B Ni Ni B Ni Ni B Ni Ni B Ni Ni B Ni Ni B Ni Ni B Ni Ni B Ni Ni B Ni Ni B Ni Ni B Ni Ni B Ni Ni B Ni Ni B Ni Ni B Ni Ni B Ni Ni B Ni Ni B Ni Ni B Ni Ni B Ni Ni B Ni Ni B Ni Ni B Ni", "substrate_atoms": 96, "positions_from_the_learned_potential_A": [[-11.27, 2.17, 7.05], [-11.26, 6.5, 7.66], [-9.39, 1.08, 8.44], [-11.26, 0.0, 9.96], [-9.39, 1.08, 10.74], [-11.26, 2.17, 11.5], [-9.34, 1.12, 13.04], [-11.23, 2.18, 13.8], [-11.26, 0.01, 14.57], [-11.24, 2.19, 16.03], [-11.25, 0.04, 16.88], [-9.57, 1.29, 17.6], [-13.14, 5.42, 7.05], [-13.14, 3.25, 7.66], [-11.26, 4.33, 8.44], [-13.14, 3.25, 9.96], [-11.27, 4.33, 10.74], [-13.14, 5.42, 11.5], [-11.21, 4.35, 13.03], [-13.11, 5.39, 13.78], [-13.14, 3.21, 14.52], [-13.11, 5.31, 16.01], [-13.16, 3.1, 16.82], [-11.42, 4.34, 17.47], [-7.51, 2.17, 7.05], [-7.51, 6.5, 7.66], [-5.63, 1.08, 8.44], [-7.51, 0.0, 9.96], [-5.64, 1.08, 10.74], [-7.51, 2.17, 11.5], [-5.66, 1.06, 13.04], [-7.48, 2.2, 13.88], [-7.49, 0.07, 14.7], [-7.51, 2.29, 16.16], [-7.58, 0.19, 17.1], [-5.45, 0.98, 17.87], [-9.39, 5.42, 7.05], [-9.39, 3.25, 7.66], [-7.51, 4.33, 8.44], [-9.39, 3.25, 9.96], [-7.51, 4.33, 10.74], [-9.39, 5.42, 11.5], [-7.51, 4.34, 13.04], [-9.35, 5.47, 13.82], [-9.37, 3.3, 14.6], [-9.35, 5.54, 16.06], [-9.4, 3.44, 16.89], [-7.56, 4.41, 17.77], [-3.76, 2.17, 7.05], [-3.76, 6.5, 7.66], [-1.88, 1.08, 8.44], [-3.76, 0.0, 9.96], [-1.88, 1.08, 10.74], [-3.76, 2.17, 11.5], [-1.92, 1.07, 13.01], [-3.82, 2.14, 13.83], [-3.77, 6.46, 14.6], [-3.84, 2.08, 16.1], [-3.71, 6.39, 16.95], [-1.77, 0.98, 17.32], [-5.64, 5.42, 7.05], [-5.63, 3.25, 7.66], [-3.76, 4.33, 8.44], [-5.63, 3.25, 9.96], [-3.76, 4.33, 10.74], [-5.63, 5.42, 11.5], [-3.82, 4.31, 13.04], [-5.67, 5.41, 13.89], [-5.62, 3.27, 14.71], [-5.69, 5.46, 16.17], [-5.62, 3.34, 17.13], [-3.4, 4.1, 17.7], [-0.01, 2.17, 7.05], [-0.0, 6.5, 7.66], [-13.14, 1.08, 8.44], [-0.0, 0.0, 9.96], [-13.14, 1.08, 10.74], [-0.0, 2.17, 11.5], [-13.1, 1.06, 13.02], [-15.0, 2.14, 13.72], [-0.02, 6.45, 14.42], [-14.96, 2.01, 15.95], [-0.01, 6.32, 16.63], [-13.27, 0.9, 17.45], [-1.88, 5.42, 7.05], [-1.88, 3.25, 7.66], [-0.0, 4.33, 8.44], [-1.88, 3.25, 9.96], [-0.01, 4.33, 10.74], [-1.88, 5.42, 11.5], [-15.01, 4.32, 13.01], [-1.93, 5.41, 13.73], [-1.88, 3.22, 14.38], [-1.91, 5.28, 15.96], [-1.85, 3.08, 16.57], [-0.06, 4.16, 17.35], [-4.45, 1.14, 28.79], [-6.09, 2.5, 28.54], [-7.01, 0.56, 28.39], [-7.78, 2.56, 27.35], [-6.09, 3.87, 27.08], [-5.27, 1.94, 26.75], [-6.94, 0.68, 25.72], [-6.09, 5.25, 25.47], [-6.95, 3.32, 25.21], [-5.25, 2.06, 24.15], [-6.1, 0.12, 23.89], [-7.75, 1.44, 23.63], [-6.95, 3.43, 22.59], [-6.1, 1.49, 22.32], [-6.96, 6.05, 22.04], [-7.75, 1.56, 21.03], [-6.13, 2.84, 20.73], [-5.32, 0.89, 20.46], [-6.98, 6.06, 19.38], [-6.11, 4.08, 19.27], [-7.05, 2.21, 18.81], [-9.46, 1.14, 28.79], [-11.09, 2.5, 28.54], [-12.02, 0.56, 28.39], [-12.78, 2.56, 27.35], [-11.1, 3.87, 27.08], [-10.27, 1.94, 26.75], [-11.95, 0.68, 25.72], [-11.1, 5.25, 25.47], [-11.95, 3.32, 25.21], [-10.26, 2.06, 24.15], [-11.11, 0.12, 23.89], [-12.76, 1.44, 23.63], [-11.94, 3.43, 22.6], [-11.07, 1.49, 22.31], [-11.93, 6.05, 22.04], [-12.72, 1.59, 21.08], [-11.1, 2.84, 20.72], [-10.29, 0.86, 20.42], [-12.02, 6.11, 19.26], [-11.11, 4.19, 19.45], [-11.94, 2.28, 18.85], [-6.96, 4.39, 28.79], [-8.59, 5.75, 28.54], [-9.51, 3.81, 28.39], [-10.28, 5.81, 27.35], [-8.59, 0.62, 27.08], [-7.77, 5.19, 26.75], [-9.44, 3.93, 25.72], [-8.6, 2.0, 25.47], [-9.45, 0.07, 25.21], [-7.76, 5.31, 24.15], [-8.6, 3.37, 23.89], [-10.26, 4.69, 23.63], [-9.44, 0.18, 22.58], [-8.58, 4.73, 22.32], [-9.45, 2.81, 22.03], [-10.2, 4.85, 21.01], [-8.61, 6.1, 20.71], [-7.82, 4.11, 20.45], [-9.51, 2.85, 19.31], [-8.54, 0.85, 19.33], [-9.5, 5.51, 18.61], [-14.46, 1.14, 28.79], [-1.08, 2.5, 28.54], [-2.01, 0.56, 28.39], [-2.77, 2.56, 27.35], [-1.09, 3.87, 27.08], [-0.26, 1.94, 26.75], [-1.94, 0.68, 25.72], [-1.09, 5.25, 25.47], [-1.94, 3.32, 25.21], [-0.25, 2.06, 24.15], [-1.1, 0.12, 23.89], [-2.75, 1.44, 23.63], [-1.95, 3.44, 22.56], [-1.12, 1.51, 22.32], [-1.97, 6.09, 22.04], [-2.79, 1.56, 20.97], [-1.07, 2.94, 20.71], [-0.36, 1.0, 20.48], [-2.04, 6.23, 19.2], [-1.05, 4.3, 19.35], [-2.0, 2.5, 18.95], [-11.96, 4.39, 28.79], [-13.59, 5.75, 28.54], [-14.52, 3.81, 28.39], [-0.27, 5.81, 27.35], [-13.6, 0.62, 27.08], [-12.78, 5.19, 26.75], [-14.45, 3.93, 25.72], [-13.6, 2.0, 25.47], [-14.45, 0.07, 25.21], [-12.76, 5.31, 24.15], [-13.61, 3.37, 23.89], [-0.25, 4.69, 23.63], [-14.46, 0.2, 22.58], [-13.59, 4.76, 22.34], [-14.46, 2.82, 22.05], [-0.24, 4.85, 21.08], [-13.6, 6.14, 20.73], [-12.83, 4.18, 20.5], [-14.45, 2.94, 19.27], [-13.62, 1.01, 19.46], [-14.57, 5.69, 18.97], [-1.95, 4.39, 28.79], [-3.59, 5.75, 28.54], [-4.51, 3.81, 28.39], [-5.28, 5.81, 27.35], [-3.59, 0.62, 27.08], [-2.77, 5.19, 26.75], [-4.44, 3.93, 25.72], [-3.59, 2.0, 25.47], [-4.44, 0.07, 25.21], [-2.75, 5.31, 24.15], [-3.6, 3.37, 23.89], [-5.25, 4.69, 23.63], [-4.45, 0.18, 22.57], [-3.61, 4.74, 22.32], [-4.45, 2.79, 22.05], [-5.29, 4.76, 21.05], [-3.62, 6.15, 20.69], [-2.79, 4.26, 20.45], [-4.5, 2.84, 19.34], [-3.65, 0.92, 19.17], [-4.55, 5.46, 18.96]], "relaxed_positions_A": [[-11.27, 2.17, 7.05], [-11.26, 6.5, 7.66], [-9.39, 1.08, 8.44], [-11.26, 0.0, 9.96], [-9.39, 1.08, 10.74], [-11.26, 2.17, 11.5], [-9.34, 1.13, 13.04], [-11.22, 2.19, 13.79], [-11.26, 0.02, 14.58], [-11.23, 2.22, 16.03], [-11.26, 0.07, 16.91], [-9.57, 1.32, 17.62], [-13.14, 5.42, 7.05], [-13.14, 3.25, 7.66], [-11.26, 4.33, 8.44], [-13.14, 3.25, 9.96], [-11.27, 4.33, 10.74], [-13.14, 5.42, 11.5], [-11.21, 4.35, 13.03], [-13.1, 5.4, 13.78], [-13.14, 3.22, 14.52], [-13.12, 5.33, 16.03], [-13.16, 3.11, 16.83], [-11.4, 4.35, 17.48], [-7.51, 2.17, 7.05], [-7.51, 6.5, 7.66], [-5.63, 1.08, 8.44], [-7.51, 0.0, 9.96], [-5.64, 1.08, 10.74], [-7.51, 2.17, 11.5], [-5.67, 1.07, 13.03], [-7.47, 2.22, 13.88], [-7.5, 0.09, 14.7], [-7.49, 2.32, 16.19], [-7.59, 0.23, 17.12], [-5.43, 1.0, 17.91], [-9.39, 5.42, 7.05], [-9.39, 3.25, 7.66], [-7.51, 4.33, 8.44], [-9.39, 3.25, 9.96], [-7.51, 4.33, 10.74], [-9.39, 5.42, 11.5], [-7.51, 4.35, 13.03], [-9.35, 5.48, 13.82], [-9.36, 3.31, 14.58], [-9.36, 5.58, 16.07], [-9.39, 3.48, 16.86], [-7.56, 4.42, 17.79], [-3.76, 2.17, 7.05], [-3.76, 6.5, 7.66], [-1.88, 1.08, 8.44], [-3.76, 0.0, 9.96], [-1.88, 1.08, 10.74], [-3.76, 2.17, 11.5], [-1.93, 1.07, 13.02], [-3.83, 2.14, 13.83], [-3.77, 6.47, 14.62], [-3.83, 2.1, 16.12], [-3.72, 6.37, 16.95], [-1.79, 0.98, 17.32], [-5.64, 5.42, 7.05], [-5.63, 3.25, 7.66], [-3.76, 4.33, 8.44], [-5.63, 3.25, 9.96], [-3.76, 4.33, 10.74], [-5.63, 5.42, 11.5], [-3.83, 4.32, 13.04], [-5.68, 5.44, 13.89], [-5.62, 3.3, 14.73], [-5.71, 5.49, 16.18], [-5.58, 3.41, 17.17], [-3.28, 4.12, 17.85], [-0.01, 2.17, 7.05], [-0.0, 6.5, 7.66], [-13.14, 1.08, 8.44], [-0.0, 0.0, 9.96], [-13.14, 1.08, 10.74], [-0.0, 2.17, 11.5], [-13.1, 1.07, 13.02], [-15.0, 2.13, 13.73], [-0.02, 6.45, 14.44], [-14.98, 2.02, 15.96], [-0.03, 6.33, 16.67], [-13.29, 0.91, 17.49], [-1.88, 5.42, 7.05], [-1.88, 3.25, 7.66], [-0.0, 4.33, 8.44], [-1.88, 3.25, 9.96], [-0.01, 4.33, 10.74], [-1.88, 5.42, 11.5], [-15.01, 4.32, 13.01], [-1.93, 5.4, 13.73], [-1.89, 3.22, 14.41], [-1.91, 5.28, 15.98], [-1.84, 3.09, 16.61], [-0.04, 4.17, 17.38], [-4.46, 1.13, 28.84], [-6.09, 2.48, 28.59], [-7.02, 0.55, 28.43], [-7.79, 2.54, 27.39], [-6.1, 3.86, 27.12], [-5.28, 1.93, 26.79], [-6.95, 0.66, 25.76], [-6.1, 5.23, 25.51], [-6.95, 3.3, 25.25], [-5.26, 2.04, 24.2], [-6.11, 0.11, 23.93], [-7.76, 1.43, 23.67], [-6.96, 3.41, 22.61], [-6.1, 1.48, 22.36], [-6.96, 6.03, 22.08], [-7.75, 1.54, 21.05], [-6.13, 2.83, 20.76], [-5.31, 0.88, 20.5], [-6.98, 6.06, 19.41], [-6.1, 4.09, 19.29], [-7.04, 2.22, 18.84], [-9.47, 1.13, 28.84], [-11.1, 2.48, 28.59], [-12.02, 0.55, 28.43], [-12.79, 2.54, 27.39], [-11.1, 3.86, 27.12], [-10.28, 1.93, 26.79], [-11.95, 0.66, 25.76], [-11.1, 5.23, 25.51], [-11.96, 3.3, 25.25], [-10.27, 2.04, 24.2], [-11.11, 0.11, 23.93], [-12.76, 1.43, 23.67], [-11.94, 3.41, 22.62], [-11.07, 1.47, 22.36], [-11.94, 6.03, 22.08], [-12.72, 1.57, 21.1], [-11.1, 2.84, 20.77], [-10.3, 0.85, 20.44], [-12.02, 6.07, 19.29], [-11.12, 4.16, 19.47], [-11.93, 2.27, 18.88], [-6.96, 4.38, 28.84], [-8.6, 5.73, 28.59], [-9.52, 3.8, 28.43], [-10.29, 5.8, 27.39], [-8.6, 0.61, 27.12], [-7.78, 5.18, 26.79], [-9.45, 3.91, 25.76], [-8.6, 1.98, 25.51], [-9.45, 0.05, 25.25], [-7.76, 5.29, 24.2], [-8.61, 3.36, 23.93], [-10.26, 4.68, 23.67], [-9.45, 0.16, 22.6], [-8.59, 4.72, 22.36], [-9.46, 2.79, 22.07], [-10.2, 4.83, 21.03], [-8.61, 6.09, 20.74], [-7.82, 4.1, 20.47], [-9.51, 2.84, 19.34], [-8.53, 0.85, 19.34], [-9.49, 5.51, 18.66], [-14.47, 1.13, 28.84], [-1.09, 2.48, 28.59], [-2.01, 0.55, 28.43], [-2.78, 2.54, 27.39], [-1.1, 3.86, 27.12], [-0.27, 1.93, 26.79], [-1.95, 0.66, 25.76], [-1.1, 5.23, 25.51], [-1.95, 3.3, 25.25], [-0.26, 2.04, 24.2], [-1.1, 0.11, 23.93], [-2.76, 1.43, 23.67], [-1.95, 3.42, 22.6], [-1.12, 1.49, 22.37], [-1.97, 6.07, 22.08], [-2.79, 1.54, 21.02], [-1.07, 2.91, 20.76], [-0.36, 0.97, 20.53], [-2.06, 6.2, 19.2], [-1.05, 4.27, 19.36], [-1.99, 2.44, 19.0], [-11.97, 4.38, 28.84], [-13.6, 5.73, 28.59], [-14.53, 3.8, 28.43], [-0.28, 5.8, 27.39], [-13.61, 0.61, 27.12], [-12.78, 5.18, 26.79], [-14.46, 3.91, 25.76], [-13.61, 1.98, 25.51], [-14.46, 0.05, 25.25], [-12.77, 5.29, 24.2], [-13.61, 3.36, 23.93], [-0.25, 4.68, 23.67], [-14.46, 0.18, 22.62], [-13.6, 4.73, 22.38], [-14.46, 2.8, 22.09], [-0.24, 4.82, 21.11], [-13.59, 6.12, 20.79], [-12.83, 4.15, 20.53], [-14.46, 2.89, 19.3], [-13.63, 0.97, 19.5], [-14.57, 5.68, 19.0], [-1.96, 4.38, 28.84], [-3.59, 5.73, 28.59], [-4.52, 3.8, 28.43], [-5.28, 5.8, 27.39], [-3.6, 0.61, 27.12], [-2.77, 5.18, 26.79], [-4.45, 3.91, 25.76], [-3.6, 1.98, 25.51], [-4.45, 0.05, 25.25], [-2.76, 5.29, 24.2], [-3.61, 3.36, 23.93], [-5.26, 4.68, 23.67], [-4.46, 0.16, 22.61], [-3.61, 4.73, 22.35], [-4.45, 2.78, 22.08], [-5.29, 4.76, 21.08], [-3.61, 6.13, 20.75], [-2.78, 4.24, 20.48], [-4.5, 2.82, 19.38], [-3.63, 0.92, 19.21], [-4.57, 5.48, 18.99]], "largest_force_eV_per_A": 0.051}, "run_times": ["structure search with the learned potential PET-MAD and D3 (222 atoms): 402 s on 16 vCPUs (AMD EPYC).", "r²SCAN+rVV10 relaxation of a slab in our DFT code, 3 runs (96 to 222 atoms): 179 to 1,129 s each on 16 vCPUs (AMD EPYC).", "r²SCAN+rVV10 single point of a slab in our DFT code, 3 runs (96 to 222 atoms): 62 to 451 s each on 16 vCPUs (AMD EPYC)."]}